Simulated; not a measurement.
{"formula": "CaInGe", "space_group": "C2/m", "property": "relaxed structure and formation energy", "method": {"name": "r²SCAN", "program": "dft", "known_error": "On alloys and other crystals with few anions or none in our tests, it missed measured formation enthalpies by 0.05 eV per atom and volumes by 1.5% on average. Its competing phases and elements may have used any of our builds. Put on one zero, their energies agreed within 0.13 meV per atom in nine of ten, but about one magnetic run in fifty ended in another state."}, "notes": ["A learned potential took the relaxation's first steps, and DFT finished it. No distortion of lower symmetry was looked for, except any that an order of spins or orbitals brings, so the crystal may be unstable against one.", "The hull is built from a list of measured and predicted phases of these elements, in the same method. Most of those were relaxed by a learned potential and then loosely by DFT, which in a few left the potential's cell as it was.", "The states at the Fermi level are averaged over about 0.1 eV.", "The formation energy is relative to fcc Ca, tetragonal In and diamond Ge."], "structure": {"cell": {"a": 11.231, "b": 4.329, "c": 7.353, "beta": 124.65}, "sites": [["Ca", "4i", 0.0672, 0, 0.3278], ["In", "4i", 0.3373, 0, 0.9267], ["Ge", "4i", 0.3394, 0, 0.3144]], "relaxed_in": "r²SCAN", "before_relaxation": {"source": "a calculated one from the Alexandria database", "space_group": "C2/m", "cell": {"a": 11.28, "b": 4.421, "c": 7.366, "beta": 125.34}, "sites": [["Ca", "4i", 0.0689, 0, 0.3258], ["In", "4i", 0.3343, 0, 0.922], ["Ge", "4i", 0.3469, 0, 0.3241]]}}, "values": {"formation_energy_eV_per_atom": -0.522, "energy_above_hull_meV_per_atom": 55, "cohesive_energy_eV_per_atom": 3.31, "band_gap_eV": 0.0, "states_at_fermi_level_per_eV_per_atom": 0.23, "unenhanced_sommerfeld_coefficient_mJ_per_K2_per_mol_of_atoms": 0.53, "density_g_per_cm3": 5.14, "volume_Å3_per_atom": 24.51, "magnetic_order": "none", "dimensions_of_bonding": 3, "is_polar": false, "nearest_neighbours_Å": {"In–Ge": 2.79, "Ca–Ge": 3.09}, "neighbours": {"Ca": "5 Ge (2 at 3.09, 1 at 3.11 and 2 at 3.31 Å), 5 In (2 at 3.38, 2 at 3.41 and 1 at 3.66 Å) and 1 Ca at 3.61 Å", "In": "3 Ge (2 at 2.79 and 1 at 2.84 Å), 3 In (1 at 3.17 and 2 at 3.48 Å) and 5 Ca (2 at 3.38, 2 at 3.41 and 1 at 3.66 Å)", "Ge": "3 In (2 at 2.79 and 1 at 2.84 Å), 1 Ge at 3.04 Å and 5 Ca (2 at 3.09, 1 at 3.11 and 2 at 3.31 Å)"}, "lowest_mixture_of_other_formulas": [{"formula": "CaGe2", "space_group": "R-3m", "share_of_atoms": 0.5, "formation_energy_eV_per_atom": -0.56, "structure_is_from": "the Materials Project"}, {"formula": "CaIn2", "space_group": "P6_3/mmc", "share_of_atoms": 0.5, "formation_energy_eV_per_atom": -0.594, "structure_is_from": "the Materials Project"}], "energy_above_that_mixture_meV_per_atom": 55}, "notes_on_the_results": {"notes": ["Another structure of this formula, one built by analogy with a form of CaGaGe, in space group P6_3/mmc, lies 6 meV per atom below the crystal. That structure has a formation energy of −0.529 eV per atom and 25.2 Å³ per atom, and is listed with 12 atoms in its primitive cell. On its own mesh of k-points, that structure's gap is zero in r²SCAN.", "No moments survive from a start with parallel spins.", "Its electrons could fill whole bands, but these overlap the next by at least 0.98 eV."]}, "run_times": {"relaxation_and_ground_state": ["The learned potential PET-MAD, first guess at the structure, which DFT may not use (6 atoms): 9 s on 4 vCPUs (Intel Xeon).", "r²SCAN single point, 4 runs (6 atoms): from 9 s (240 k-points, light settings) to 24 s (672 k-points) on 4 vCPUs (AMD EPYC), summing to 61 s.", "r²SCAN relaxation (6 atoms, 288 k-points, 6 steps): 12 s on 16 vCPUs (AMD EPYC).", "r²SCAN single point with band energies (6 atoms, 288 k-points, bands at 396 k-points): 10 s on 16 vCPUs (AMD EPYC).", "Together these used 11 vCPU-minutes."]}}